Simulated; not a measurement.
{"formula": "Au2Se3", "space_group": "C2/c", "property": "refractive index and optical absorption", "method": {"name": "r²SCAN+rVV10 by independent particles, moved to HSE06's gap, without excitons, local fields, phonons or spin–orbit coupling", "program": "dft", "known_error": "In our tests on 54 crystals with direct gaps over 1.2 eV, it missed the refractive index measured below the gap by 3% on average, while Abbe numbers were about a quarter too high, and absorption near the edge was often only half the measured."}, "notes": ["Coordinates of k are in the reciprocal axes of the conventional cell."], "caution": "Some of these results are doubtful; see the notes after them.", "values": {"refractive_index_at_long_wavelengths": 4.6, "electronic_permittivity": 21.2, "refractive_index_at_589_nm": 3.91, "refractive_index_at_589_nm_by_polarisation": {"along b": 4.18, "perpendicular to the ab plane": 3.22, "along a": 4.35}, "birefringence_at_long_wavelengths": 1.425, "birefringence_at_589_nm": 1.128, "abbe_number": null, "onset_of_direct_absorption_at_1_per_μm_eV": 0.61, "onset_above_band_gap_eV": 0.15, "onset_of_direct_absorption_at_10_per_μm_eV": 0.85, "direct_absorption_at_589_nm_per_μm": 52, "efficiency_of_an_ideal_solar_cell_0.5_μm_thick_by_direct_absorption_percent": 11.8}, "structure": {"cell": {"a": 14.227, "b": 5.846, "c": 7.311, "beta": 126.14}, "sites": [["Au", "8f", 0.1619, -0.0084, 0.3119], ["Se", "4e", 0, 0.2272, 0.25], ["Se", "8f", 0.1514, 0.2904, 0.052]], "relaxed_in": "r²SCAN+rVV10", "starting_structure": "a calculated one from the Alexandria database"}, "ground_state": {"method": "r²SCAN+rVV10", "program": "dft", "energy_above_hull_meV_per_atom": 91, "magnetic_order": "none"}, "notes_on_the_results": {"notes": ["Every transition is moved up by 0.41 eV, which makes the least direct gap 0.61 eV, as in HSE06. The band gap in HSE06 is 0.46 eV, and without phonons nothing is absorbed between the two.", "The transition across r²SCAN+rVV10's least direct gap, at a point near k = (1, 0.23, 0), is weak: its Kane energy 2|p|²/m is 0.34 eV, as a mean over polarisations. The first transition at that point whose mean Kane energy is 1 eV or more lies 3.02 eV higher.", "Some polarisation reaches 1 per μm at 0.61 eV, and at 0.76 eV all of them do, a spread of 0.15 eV. The first polarisation lies at 10° from c and the last at 54° from a, 82° apart.", "Up to 8 eV, the mean ε₂, smoothed by 0.1 eV, has peaks of 19 at 1.0 eV, 19 at 2.1 eV and 7.8 at 5.6 eV.", "Light of 589 nm lies above the direct gap, so the index there is the real part of a complex one, which we haven't tested and which can change fast with the wavelength. The mean index doesn't rise from 656 nm to 486, where it is 4.56 and 3.17, so it has no Abbe number.", "Sunlight (AM1.5G) offers 66.8 mA/cm² above the band gap of 0.46 eV, of which a film 500 nm thick on a mirror, with no reflection at its front, absorbs 61.6 by direct transitions. With only the radiative loss of a perfect absorber with that gap, a film's efficiency would be 11.8%. That is as uncertain as the absorption near the edge.", "The shift exceeds the gap that it corrects, so the strength of the absorption near the edge is uncertain. If p, d or f levels of Au form a band edge, spin–orbit coupling mixes them, which can brighten a weak or forbidden transition, though not one that parity forbids, and can shrink the spread between polarisations.", "The onsets share the error of HSE06's gap. In our tests on 27 semiconductors to which it gave under 1 eV, HSE06 missed the measured gap by 0.2 eV on average.", "The remaining notes are on the crystal's structure and ground state.", "The crystal's relaxation moved far from the starting structure.", "In r²SCAN+rVV10, a gap as narrow as this crystal's is often half the real one, or less."]}, "run_times": {"this_property": ["HSE06 single point with band energies, 3 runs (10 atoms, 75 k-points): from 33 s (bands at 11 k-points) to 43 s (bands at 15 k-points) on 16 vCPUs (AMD EPYC), summing to 2.0 min.", "r²SCAN+rVV10 single point with independent-particle optics (10 atoms, 135 k-points, 132 bands, k·p interpolation between the k-points): 99 s on 4 vCPUs (AMD EPYC).", "r²SCAN+rVV10 single point with independent-particle optics (10 atoms, 135 k-points, 1 k-point for the optics, 14 empty bands): 53 s on 4 vCPUs (AMD EPYC).", "Together these used 42 vCPU-minutes."]}}